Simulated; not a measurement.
{"series": "A free film of antipolar orthorhombic (Pbca) HfO2 with (010) faces, 6 layers of cations thick, bare", "what_changes": "the strain", "about": "These values are gathered from the members' own records, and the series may have further members that aren't given here. A pair of members is compared in the methods that have both. The methods disagree on it if two put it in opposite orders, each by more than any stated margin, and it's otherwise too close to tell if one is within that margin. Signs are counted likewise. A percentage is null where the mean size is within the margin. Agreement between methods doesn't show that they're right.", "quantities": [{"quantity": "the mean surface energy of its two faces, in J/m²", "methods_and_checks": ["Single points, in VASP unless another code is named, on r²SCAN+rVV10 structures that the learned potential PET-MAD searched, at 0 K with static nuclei. One-shot HSE06 is HSE06's energy and levels on r²SCAN+rVV10's orbitals, without self-consistency. r²SCAN+rVV10's bare surface energies, as means over Wulff shapes, against 17 measured on oxides, nearly all by calorimetry on powders: 28% off on average (our mark is 25%), and 7 are too large in size; the changes between them are 79% off (mark 50%), and 37 of 49 go the right way. This missed our marks. The measurements disagree too: monoclinic ZrO2 has 3.45 J/m² by its heat of solution (Radha et al., 2009), and 1.93 by that of adsorbing water (Drazin and Castro, 2015). r²SCAN+rVV10's shifts of the outer atoms, against 18 from diffraction on TiO2, Al2O3, MgO and ZnO: 64% off on average (our mark is 40%), and 12 are too large in size; 16 of 18 have the right sign. This missed our marks. A search with twice the effort, from another seed, found a lower form, by over 0.02 J/m², in 0 of 40 bare films that keep their phase. The largest gain was 0.00 J/m², or 0% of their mean surface energy. The records give the forms so found, but a film with no such start may have missed as much."], "members": [{"member": "at -3% biaxial strain", "r²SCAN+rVV10": 2.331, "r²SCAN": 2.028, "PBEsol": 1.934, "LDA": 2.23, "one-shot HSE06": 1.854}, {"member": "at -1.5% biaxial strain", "r²SCAN+rVV10": 2.305, "r²SCAN": 2.014, "PBEsol": 1.916, "LDA": 2.202, "one-shot HSE06": 1.847, "PBEsol in Quantum ESPRESSO": 1.888}, {"member": "at its crystal's own lattice", "note": "A film that we count as having left this phase is 0.07 J/m² lower in r²SCAN+rVV10.", "r²SCAN+rVV10": 2.228, "r²SCAN": 1.952, "PBEsol": 1.812, "LDA": 2.034, "one-shot HSE06": 1.76}, {"member": "at +1.5% biaxial strain", "note": "A film that we count as having left this phase is 0.16 J/m² lower in r²SCAN+rVV10. Any faces with which it leaves its phase are passed over, so its faces needn't be those that it has at other thicknesses.", "r²SCAN+rVV10": 2.065, "r²SCAN": 1.772, "PBEsol": 1.643, "LDA": 1.888, "one-shot HSE06": 1.555}, {"member": "at +3% biaxial strain", "note": "A film that we count as having left this phase is 0.20 J/m² lower in r²SCAN+rVV10. Any faces with which it leaves its phase are passed over, so its faces needn't be those that it has at other thicknesses.", "r²SCAN+rVV10": 1.87, "r²SCAN": 1.581, "PBEsol": 1.46, "LDA": 1.692, "one-shot HSE06": 1.359}, {"member": "with its lattice free", "note": "It isn't the lowest form, as even at the crystal's own lattice a film that we count as having left this phase lies 0.03 J/m² lower in r²SCAN+rVV10.", "r²SCAN+rVV10": 2.189, "r²SCAN": 1.896, "PBEsol": 1.774, "LDA": 2.046, "one-shot HSE06": 1.71}], "agreement": {"margin": 0.02, "all methods": {"on_each_member's_sign": {"agree": 6, "disagree": 0}, "on_each_pair's_order": {"agree": 13, "disagree": 0, "too_close_to_tell": 2}}, "r²SCAN against r²SCAN+rVV10": {"on_each_member's_sign": {"agree": 6, "disagree": 0}, "on_each_pair's_order": {"agree": 14, "disagree": 0, "too_close_to_tell": 1}, "mean_difference": -0.291, "mean_absolute_difference_as_percent_of_the_mean_size": 13.4, "mean_absolute_difference_in_changes_between_members_as_percent_of_their_mean_size": 4.9}, "PBEsol against r²SCAN+rVV10": {"on_each_member's_sign": {"agree": 6, "disagree": 0}, "on_each_pair's_order": {"agree": 14, "disagree": 0, "too_close_to_tell": 1}, "mean_difference": -0.408, "mean_absolute_difference_as_percent_of_the_mean_size": 18.9, "mean_absolute_difference_in_changes_between_members_as_percent_of_their_mean_size": 7.4}, "LDA against r²SCAN+rVV10": {"on_each_member's_sign": {"agree": 6, "disagree": 0}, "on_each_pair's_order": {"agree": 14, "disagree": 0, "too_close_to_tell": 1}, "mean_difference": -0.149, "mean_absolute_difference_as_percent_of_the_mean_size": 6.9, "mean_absolute_difference_in_changes_between_members_as_percent_of_their_mean_size": 23.6}, "one-shot HSE06 against r²SCAN+rVV10": {"on_each_member's_sign": {"agree": 6, "disagree": 0}, "on_each_pair's_order": {"agree": 14, "disagree": 0, "too_close_to_tell": 1}, "mean_difference": -0.484, "mean_absolute_difference_as_percent_of_the_mean_size": 22.4, "mean_absolute_difference_in_changes_between_members_as_percent_of_their_mean_size": 12.8}}}, {"quantity": "the film's energy over the compound's usual crystal, in meV per cation", "methods_and_checks": ["Single points, in VASP unless another code is named, on r²SCAN+rVV10 structures that the learned potential PET-MAD searched, at 0 K with static nuclei. One-shot HSE06 is HSE06's energy and levels on r²SCAN+rVV10's orbitals, without self-consistency. r²SCAN+rVV10's bare surface energies, as means over Wulff shapes, against 17 measured on oxides, nearly all by calorimetry on powders: 28% off on average (our mark is 25%), and 7 are too large in size; the changes between them are 79% off (mark 50%), and 37 of 49 go the right way. This missed our marks. The measurements disagree too: monoclinic ZrO2 has 3.45 J/m² by its heat of solution (Radha et al., 2009), and 1.93 by that of adsorbing water (Drazin and Castro, 2015). r²SCAN+rVV10's shifts of the outer atoms, against 18 from diffraction on TiO2, Al2O3, MgO and ZnO: 64% off on average (our mark is 40%), and 12 are too large in size; 16 of 18 have the right sign. This missed our marks. A search with twice the effort, from another seed, found a lower form, by over 0.02 J/m², in 0 of 40 bare films that keep their phase. The largest gain was 0.00 J/m², or 0% of their mean surface energy. The records give the forms so found, but a film with no such start may have missed as much."], "members": [{"member": "at -3% biaxial strain", "r²SCAN+rVV10": 676.1, "r²SCAN": 636.9, "PBEsol": 593.6, "LDA": 615.5, "one-shot HSE06": 603.4}, {"member": "at -1.5% biaxial strain", "r²SCAN+rVV10": 628.9, "r²SCAN": 582.7, "PBEsol": 548.3, "LDA": 588.2, "one-shot HSE06": 550.8}, {"member": "at its crystal's own lattice", "note": "A film that we count as having left this phase is 0.07 J/m² lower in r²SCAN+rVV10.", "r²SCAN+rVV10": 606.9, "r²SCAN": 554.8, "PBEsol": 516.4, "LDA": 561.1, "one-shot HSE06": 517.4}, {"member": "at +1.5% biaxial strain", "note": "A film that we count as having left this phase is 0.16 J/m² lower in r²SCAN+rVV10. Any faces with which it leaves its phase are passed over, so its faces needn't be those that it has at other thicknesses.", "r²SCAN+rVV10": 600.9, "r²SCAN": 535.0, "PBEsol": 503.4, "LDA": 576.5, "one-shot HSE06": 492.4}, {"member": "at +3% biaxial strain", "note": "A film that we count as having left this phase is 0.20 J/m² lower in r²SCAN+rVV10. Any faces with which it leaves its phase are passed over, so its faces needn't be those that it has at other thicknesses.", "r²SCAN+rVV10": 623.6, "r²SCAN": 550.0, "PBEsol": 522.4, "LDA": 615.1, "one-shot HSE06": 507.9}, {"member": "with its lattice free", "note": "It isn't the lowest form, as even at the crystal's own lattice a film that we count as having left this phase lies 0.03 J/m² lower in r²SCAN+rVV10.", "r²SCAN+rVV10": 596.8, "r²SCAN": 540.0, "PBEsol": 506.3, "LDA": 564.2, "one-shot HSE06": 504.3}], "agreement": {"margin": 3.0, "all methods": {"on_each_member's_sign": {"agree": 6, "disagree": 0}, "on_each_pair's_order": {"agree": 9, "disagree": 5, "too_close_to_tell": 1}}, "r²SCAN against r²SCAN+rVV10": {"on_each_member's_sign": {"agree": 6, "disagree": 0}, "on_each_pair's_order": {"agree": 13, "disagree": 2}, "mean_difference": -55.6, "mean_absolute_difference_as_percent_of_the_mean_size": 8.9, "mean_absolute_difference_in_changes_between_members_as_percent_of_their_mean_size": 47.4}, "PBEsol against r²SCAN+rVV10": {"on_each_member's_sign": {"agree": 6, "disagree": 0}, "on_each_pair's_order": {"agree": 14, "disagree": 0, "too_close_to_tell": 1}, "mean_difference": -90.5, "mean_absolute_difference_as_percent_of_the_mean_size": 14.5, "mean_absolute_difference_in_changes_between_members_as_percent_of_their_mean_size": 29.8}, "LDA against r²SCAN+rVV10": {"on_each_member's_sign": {"agree": 6, "disagree": 0}, "on_each_pair's_order": {"agree": 11, "disagree": 3, "too_close_to_tell": 1}, "mean_difference": -35.4, "mean_absolute_difference_as_percent_of_the_mean_size": 5.7, "mean_absolute_difference_in_changes_between_members_as_percent_of_their_mean_size": 66.9}, "one-shot HSE06 against r²SCAN+rVV10": {"on_each_member's_sign": {"agree": 6, "disagree": 0}, "on_each_pair's_order": {"agree": 13, "disagree": 2}, "mean_difference": -92.8, "mean_absolute_difference_as_percent_of_the_mean_size": 14.9, "mean_absolute_difference_in_changes_between_members_as_percent_of_their_mean_size": 62.2}}}, {"quantity": "the film's gap, in eV", "methods_and_checks": ["Single points, in VASP unless another code is named, on r²SCAN+rVV10 structures that the learned potential PET-MAD searched, at 0 K with static nuclei. One-shot HSE06 is HSE06's energy and levels on r²SCAN+rVV10's orbitals, without self-consistency. The crystals' ionisation energies in HSE06, one-shot or self-consistent, against 9 from photoemission on oxides and GaN: 7% off on average (our mark is 10%), and 3 are too large in size; the changes between them are 71% off (mark 50%), and 24 of 27 go the right way. This missed our marks. A search with twice the effort, from another seed, found a lower form, by over 0.02 J/m², in 0 of 40 bare films that keep their phase. The largest gain was 0.00 J/m², or 0% of their mean surface energy. The records give the forms so found, but a film with no such start may have missed as much. One-shot gaps are wider than self-consistent ones by 10% in TiO2, 32% in CeO2, and within 5% of them in our other compounds that had both."], "members": [{"member": "at -3% biaxial strain", "r²SCAN+rVV10": 4.43, "one-shot HSE06": 5.65}, {"member": "at -1.5% biaxial strain", "r²SCAN+rVV10": 4.37, "one-shot HSE06": 5.59}, {"member": "at its crystal's own lattice", "note": "A film that we count as having left this phase is 0.07 J/m² lower in r²SCAN+rVV10.", "r²SCAN+rVV10": 3.99, "one-shot HSE06": 5.26}, {"member": "at +1.5% biaxial strain", "note": "A film that we count as having left this phase is 0.16 J/m² lower in r²SCAN+rVV10. Any faces with which it leaves its phase are passed over, so its faces needn't be those that it has at other thicknesses.", "r²SCAN+rVV10": 4.55, "one-shot HSE06": 5.79}, {"member": "at +3% biaxial strain", "note": "A film that we count as having left this phase is 0.20 J/m² lower in r²SCAN+rVV10. Any faces with which it leaves its phase are passed over, so its faces needn't be those that it has at other thicknesses.", "r²SCAN+rVV10": 4.52, "one-shot HSE06": 5.77}, {"member": "with its lattice free", "note": "It isn't the lowest form, as even at the crystal's own lattice a film that we count as having left this phase lies 0.03 J/m² lower in r²SCAN+rVV10.", "r²SCAN+rVV10": 3.98, "one-shot HSE06": 5.25}], "agreement": {"margin": 0.05, "one-shot HSE06 against r²SCAN+rVV10": {"on_each_member's_sign": {"agree": 6, "disagree": 0}, "on_each_pair's_order": {"agree": 13, "disagree": 0, "too_close_to_tell": 2}, "mean_difference": 1.25, "mean_absolute_difference_as_percent_of_the_mean_size": 28.9, "mean_absolute_difference_in_changes_between_members_as_percent_of_their_mean_size": 9.1}}}, {"quantity": "the crystal's ionisation energy through the film's faces, as their mean, in eV", "methods_and_checks": ["Single points, in VASP unless another code is named, on r²SCAN+rVV10 structures that the learned potential PET-MAD searched, at 0 K with static nuclei. One-shot HSE06 is HSE06's energy and levels on r²SCAN+rVV10's orbitals, without self-consistency. The crystals' ionisation energies in HSE06, one-shot or self-consistent, against 9 from photoemission on oxides and GaN: 7% off on average (our mark is 10%), and 3 are too large in size; the changes between them are 71% off (mark 50%), and 24 of 27 go the right way. This missed our marks. A search with twice the effort, from another seed, found a lower form, by over 0.02 J/m², in 0 of 40 bare films that keep their phase. The largest gain was 0.00 J/m², or 0% of their mean surface energy. The records give the forms so found, but a film with no such start may have missed as much. One-shot gaps are wider than self-consistent ones by 10% in TiO2, 32% in CeO2, and within 5% of them in our other compounds that had both."], "members": [{"member": "at -3% biaxial strain", "r²SCAN+rVV10": 8.26, "one-shot HSE06": 9.01}, {"member": "at -1.5% biaxial strain", "r²SCAN+rVV10": 8.29, "one-shot HSE06": 9.05}, {"member": "at its crystal's own lattice", "note": "A film that we count as having left this phase is 0.07 J/m² lower in r²SCAN+rVV10.", "r²SCAN+rVV10": 9.29, "one-shot HSE06": 10.05}, {"member": "at +1.5% biaxial strain", "note": "A film that we count as having left this phase is 0.16 J/m² lower in r²SCAN+rVV10. Any faces with which it leaves its phase are passed over, so its faces needn't be those that it has at other thicknesses.", "r²SCAN+rVV10": 8.56, "one-shot HSE06": 9.32}, {"member": "at +3% biaxial strain", "note": "A film that we count as having left this phase is 0.20 J/m² lower in r²SCAN+rVV10. Any faces with which it leaves its phase are passed over, so its faces needn't be those that it has at other thicknesses.", "r²SCAN+rVV10": 8.43, "one-shot HSE06": 9.18}, {"member": "with its lattice free", "note": "It isn't the lowest form, as even at the crystal's own lattice a film that we count as having left this phase lies 0.03 J/m² lower in r²SCAN+rVV10.", "r²SCAN+rVV10": 9.31, "one-shot HSE06": 10.07}], "agreement": {"margin": 0.05, "one-shot HSE06 against r²SCAN+rVV10": {"on_each_member's_sign": {"agree": 6, "disagree": 0}, "on_each_pair's_order": {"agree": 13, "disagree": 0, "too_close_to_tell": 2}, "mean_difference": 0.757, "mean_absolute_difference_as_percent_of_the_mean_size": 8.7, "mean_absolute_difference_in_changes_between_members_as_percent_of_their_mean_size": 1.0}}}, {"quantity": "the mean surface stress, in N/m", "methods_and_checks": ["Single points, in VASP unless another code is named, on r²SCAN+rVV10 structures that the learned potential PET-MAD searched, at 0 K with static nuclei. One-shot HSE06 is HSE06's energy and levels on r²SCAN+rVV10's orbitals, without self-consistency. It hasn't been checked against measurements. A search with twice the effort, from another seed, found a lower form, by over 0.02 J/m², in 0 of 40 bare films that keep their phase. The largest gain was 0.00 J/m², or 0% of their mean surface energy. The records give the forms so found, but a film with no such start may have missed as much."], "members": [{"member": "at -3% biaxial strain", "r²SCAN+rVV10": 1.33}, {"member": "at -1.5% biaxial strain", "r²SCAN+rVV10": 1.47}, {"member": "at its crystal's own lattice", "note": "A film that we count as having left this phase is 0.07 J/m² lower in r²SCAN+rVV10.", "r²SCAN+rVV10": -3.43}, {"member": "at +1.5% biaxial strain", "note": "A film that we count as having left this phase is 0.16 J/m² lower in r²SCAN+rVV10. Any faces with which it leaves its phase are passed over, so its faces needn't be those that it has at other thicknesses.", "r²SCAN+rVV10": -4.32}, {"member": "at +3% biaxial strain", "note": "A film that we count as having left this phase is 0.20 J/m² lower in r²SCAN+rVV10. Any faces with which it leaves its phase are passed over, so its faces needn't be those that it has at other thicknesses.", "r²SCAN+rVV10": -5.02}]}]}